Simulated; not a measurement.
{"formula": "MnInSn2S5", "space_group": "P2_1", "property": "magnetic ground state among collinear orders", "method": {"name": "r²SCAN+rVV10", "program": "dft", "known_error": "On insulators without a U in our tests, it told rightly whether a magnet has a net moment or is an antiferromagnet in 124 of 135, missed measured ordered moments by 0.4 μB on average, and gave an order to 9 of 22 that really have none. Its competing phases and elements may have used any of our builds. Put on one zero, their energies agreed within 0.13 meV per atom in nine of ten, but about one magnetic run in fifty ended in another state."}, "notes": ["The moments are spins alone, and a site's is that within a sphere whose radius is about 0.4 of its atom's shortest bond.", "A label such as S2 counts that element's sites, in the structure's order.", "The values with spin–orbit coupling rest on a further run, with no atom moved and the spins started along c. All the others leave it out.", "Without a U, the gap in r²SCAN+rVV10 of a compound with moments on an open d shell can be several times too narrow."], "caution": "Some of these results are doubtful; see the notes after them.", "values": {"magnetic_order": "antiferromagnetic", "kind_of_order_is_decided_in_this_method": true, "net_moment_μB_per_formula_unit": 0.0, "site_moments_μB": {"Mn": [3.51, -3.51], "S2": [0.05, -0.05], "S4": [0.06, -0.06]}, "with_spin_orbit": {"sizes_of_spin_moments_μB": {"Mn": 3.51}}, "without_it_on_the_same_k_points": {"sizes_of_spin_moments_μB": {"Mn": 3.51}}, "list_of_orders": [{"order": "the ground state's order (spins opposed in all of the Mn–Mn pairs at 3.76 Å, none at 7.70 Å and all at 8.52 Å)", "energy_meV_per_magnetic_atom": -100}, {"order": "spins opposed in all of the Mn–Mn pairs at 3.76 Å, half at 7.70 Å and all at 8.52 Å", "energy_meV_per_magnetic_atom": -99}, {"order": "spins opposed in all of the Mn–Mn pairs at 3.76 Å, all at 7.70 Å and none at 8.52 Å", "energy_meV_per_magnetic_atom": -98}, {"order": "spins opposed in all of the Mn–Mn pairs at 3.76 Å, all at 7.70 Å and all at 8.52 Å", "energy_meV_per_magnetic_atom": -97}, {"order": "parallel spins", "energy_meV_per_magnetic_atom": 0}]}, "structure": {"cell": {"a": 3.763, "b": 13.589, "c": 8.516, "beta": 96.21}, "sites": [["Mn", "2a", 0.201, 0, 0.3165], ["In", "2a", 0.3214, 0.3311, 0.8965], ["Sn", "2a", 0.0934, 0.668, 0.8284], ["Sn", "2a", 0.1866, 0.5224, 0.3141], ["S", "2a", 0.1755, 0.6956, 0.1278], ["S", "2a", 0.1793, 0.9589, 0.0509], ["S", "2a", 0.2733, 0.1103, 0.5274], ["S", "2a", 0.2946, 0.4037, 0.6096], ["S", "2a", 0.4183, 0.2895, 0.2078]], "relaxed_in": "r²SCAN+rVV10", "starting_structure": "a calculated one from the Alexandria database"}, "ground_state": {"method": "r²SCAN+rVV10", "program": "dft", "energy_above_hull_meV_per_atom": 110}, "notes_on_the_results": {"notes": ["By their coarse meshes of k-points, the list's energies can be several meV off.", "The crystal's relaxation began in space group Cmc2_1 with 18 atoms in the primitive cell, and didn't keep that symmetry.", "Spins are opposed in all of the Mn–Mn pairs at 3.76 Å. The spins form alternating (101) layers, 3.3 Å apart.", "This is the lowest state found from 23 collinear starts. The list's distances and energies, per Mn, are from rougher runs with fewer k-points, on one structure close to the final one. With the two compared states relaxed and with the full k-points, this state lies 87 meV per Mn below parallel spins. The list leaves out further states. In the list, the state at 0 is a metal.", "Parallel spins end 58 meV per Mn lower from a later start than from their first one, which may come from another structure, other moments or another filling of the orbitals."]}}